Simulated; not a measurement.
{"formula": "CaMgP2O7", "space_group": "P-1", "property": "point defect", "of": {"defect": "O vacancy", "site": ["O", "2i", 0.3743, 0.1023, 0.6575]}, "method": {"name": "HSE06 supercell at one k-point, with the atoms held where r²SCAN left them after a search in PBEsol, and corrected for its size", "program": "VASP 6.6.1, with our DFT code for the band gap and the permittivities, and pydefect 0.10.1 for the correction", "known_error": "Seven anion vacancies' levels were 0.5 eV from measured ones on average."}, "notes": ["Only the nearest neighbours are listed, so longer bonds may be left out.", "The remaining notes are on the crystal's structure and ground state.", "The gap in r²SCAN is typically 20 to 30% too narrow, by our tests."], "caution": "Some of these results are doubtful; see the notes after them.", "structure": {"cell": {"a": 6.437, "b": 6.531, "c": 6.622, "alpha": 66.14, "beta": 87.03, "gamma": 82.52}, "sites": [["Ca", "2i", 0.14, 0.2313, 0.3203], ["Mg", "2i", 0.3512, 0.4017, 0.7251], ["P", "2i", 0.142, 0.7307, 0.2493], ["P", "2i", 0.3709, 0.8615, 0.8276], ["O", "2i", 0.029, 0.3949, 0.7828], ["O", "2i", 0.066, 0.8838, 0.3631], ["O", "2i", 0.2195, 0.8947, 0.0169], ["O", "2i", 0.2716, 0.7066, 0.7534], ["O", "2i", 0.3283, 0.5542, 0.3646], ["O", "2i", 0.3743, 0.1023, 0.6575], ["O", "2i", 0.4158, 0.244, 0.063]], "relaxed_in": "r²SCAN", "starting_structure": "a guess, made by putting other elements into another crystal's structure, and relaxing or resizing it with learned potentials"}, "values": {"host_band_gap_eV": 7.22, "stable_charges": [2, 0], "further_charges_may_be_stable": true, "transition_levels": [{"charges": "+2/0", "above_valence_band_eV": 2.87, "below_conduction_band_eV": 4.35}]}, "ground_state": {"method": "r²SCAN", "program": "our DFT code", "energy_above_hull_meV_per_atom": 0, "magnetic_order": "none"}, "notes_on_the_results": {"notes": ["Charges from +2 to 0 were calculated, in a supercell of 88 atoms whose images lie 9.5 Å apart. There, at one mean-value k-point, away from Γ, VASP relaxed eight defect structures with PBEsol, and then, with r²SCAN, the best at each charge that the defect held. A relaxation stops, often at its first step in the second functional, once it is predicted to gain under 4 meV more in the first or 8 meV in the second, and that gain is counted. One that runs out of steps may have up to 50 meV left. The size correction (after Kumagai and Oba) uses a static permittivity of 6.8 to 10.7 by axis. Of three sites it is on the one that is lowest at a charge of +2, by 0.29 and 0.91 eV in PBEsol. Its other charges were started only there, and on another site its levels may differ. Of the seven sites that O has, only three were calculated.", "VASP then ran HSE06 on three of the defect's structures and on the perfect cell, with the atoms held. Those are the states that were stable in r²SCAN or might become so, and the hybrid hasn't tested any other charge. The valence-band top is the perfect cell's highest level, moved by r²SCAN's step from its k-point to the true top, and the gap of 7.2 eV is HSE06's by our DFT code.", "As the Fermi level rises through the gap, the defect's charge goes from +2 to 0. (+2/0) lies 2.87 eV above the valence-band top and 4.35 eV below the conduction-band bottom. It takes more than one electron at once (negative U), and there the charge +1 lies 0.35 eV higher. No negative state was found to be stable in the gap.", "Counting from the valence-band top, the study from r²SCAN's energies, in the same gap, has (+2/0) at 2.78 eV.", "At a charge of +2, one P atom nearby moves 1.2 Å away from the site, and then has 4 O at 1.47 to 1.67 Å. At a charge of 0, its nearest P (at first 1.52 Å away) moves about 0.1 Å inwards.", "No run was made at a negative charge, since the search stops where PBEsol shows no level of the defect's own for more electrons, so such a state isn't ruled out.", "HSE06 often makes so wide a gap too narrow, by a few tenths of an eV or, in the widest, by over 2 eV, so levels may lie further from one edge or both than is given, and one just inside the true gap may be missed."]}, "run_times": {"this_property": ["Our DFT code, r²SCAN single point (22 atoms, 48 k-points): 14 s on 4 vCPUs (AMD EPYC).", "Our DFT code, HSE06 single point with band energies (22 atoms, 3×3×3 k-mesh, bands at 1 k-point): 82 s on 16 vCPUs (AMD EPYC).", "Our DFT code, r²SCAN single point with band energies (22 atoms, 80 k-points, bands at 4 k-points): 12 s on 16 vCPUs (AMD EPYC).", "Our DFT code, r²SCAN DFPT Γ-point phonons, permittivity and Born charges with their ground state (22 atoms, 48 k-points, further k-points of its own for the field's response): 58 s on 16 vCPUs (AMD EPYC).", "pydefect, finite-size charge corrections, 10 runs: 2 to 4 s each on 4 vCPUs, summing to 27 s.", "Its runs, timed or not, include those on the perfect crystal, and the semilocal search for the defect's structures."]}}